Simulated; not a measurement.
{"formula": "Cr2RhN", "space_group": "R3m", "property": "magnetocrystalline anisotropy and orbital moments", "method": {"name": "r²SCAN with spin–orbit coupling, in the projected form, by second variation, summed by tetrahedra, without the spins' canting", "program": "dft", "known_error": "On 20 ferromagnetic metals in our tests, given their measured structures and orders, it had the measured easy direction for 16 and the anisotropy constant within a factor of two for 10, but another order can reverse its sign. r²SCAN has no unique form for spins that can tilt. On 60 random magnets with small cells, in the DFT code but with smearing, older PAW data and coarser k-meshes, the spin–orbit part in its multicollinear form, which we trust less, differed from the projected form's by a median of 21%, and had the other sign for 6."}, "notes": ["The anisotropy is for 0 K, and includes the dipolar energy. We haven't tested the orbital moments against measurements.", "The remaining notes are on the crystal's structure and ground state.", "A non-collinear magnetic order, of which none was calculated, may be lower.", "r²SCAN can give a metal moments that are too large, or that the real one lacks, and can choose the wrong order."], "caution": "The crystal's structure or ground state is in some doubt; see the notes after the results.", "structure": {"cell": {"a": 2.777, "c": 20.029}, "sites": [["Cr", "3a", 0, 0, 0], ["Cr", "3a", 0, 0, 0.2119], ["Rh", "3a", 0, 0, 0.4397], ["N", "3a", 0, 0, 0.6047]], "relaxed_in": "r²SCAN", "starting_structure": "a calculated one from the Alexandria database"}, "values": {"anisotropy_constant_MJ_per_m3": 0.056, "anisotropy_energy_meV_per_magnetic_atom": 0.0078, "easy_axis": "[1 0.50 0.06]", "hard_axis": "[1 0.50 −0.26]", "direction_is_clear_of_the_k_point_error": false, "orbital_moments_μB": {"spins along [1 0.50 0.06]": {"Cr1": -0.005, "Cr2": -0.007, "Rh": 0.003}, "spins along b": {"Cr1": -0.002, "Cr2": -0.007, "Rh": 0.011}}}, "ground_state": {"method": "r²SCAN", "program": "dft", "energy_above_hull_meV_per_atom": 112, "magnetic_order": "antiferromagnetic"}, "notes_on_the_results": {"notes": ["In the calculated order, spins are opposed in 2/3 of the Cr1–Cr1 pairs at 2.78 Å and in 2/3 of the Cr2–Cr2 pairs at 2.78 Å. An element's sites are numbered as they come in the structure. The real crystal's pattern can be another.", "Spin–orbit coupling is added to the collinear state by second variation. In r²SCAN the spin moments within atomic spheres are Cr1 ±2.25, Cr2 ±1.98, Rh ±0.05 μB.", "The easiest direction comes out as [1 0.50 0.06]. Spins along b cost 0.0078 meV per magnetic atom more, and along [1 0.50 −0.26], the hardest, 0.1818. The barrier between the first two is K = 0.056 MJ/m³, to within about 0.042 from the k-points and how they are summed. K is too near its error, so which direction is easier isn't settled. The order has less symmetry than the crystal, and this is for the domain whose spins are reversed by the shortest step along [110] and kept by that along b.", "In meV per magnetic atom, the energy along b less that along [1 0.50 0.06] is made of −0.046 from spin–orbit coupling in second variation with smearing, +0.003 from removing the smearing and +0.051 from the dipolar fields between the atoms (without a sample's shape). Half the change in each element's spin–orbit energy is Cr −0.030, Rh −0.016, N +0.000. That splits what two elements cause together equally between them, and would add up to the first part if second order were exact.", "Orbital moments are means over a site's atoms, projected on orthogonalised (Löwdin) atomic orbitals, in second variation, and positive where parallel to the atom's spin.", "The dipolar part is summed over the spin density of the run without spin–orbit coupling. It leaves out each atom's field on itself, taking an atom to be all the points that lie nearest to it.", "In its projected form, r²SCAN sees the spin density only along the direction that is being tested, so a tilt of the spins away from that direction has no exchange field. Symmetry lets the spins cant when they lie along some of these directions. The projected form leaves out the energy of that canting, which can exceed the whole anisotropy, and reverse its sign.", "The finest k-mesh has 1,944 points. The directions' energies are summed on it by tetrahedra, which have no smearing but converge more slowly with the k-mesh. The density, the spin and orbital moments and the elements' shares have a Gaussian smearing of 0.1 eV. The PAW data and the cutoff, of 561 eV, are the defaults of the DFT code.", "The remaining notes are on the crystal's structure and ground state.", "In its magnetic order, a distortion strains the crystal by up to 0.7% and shifts atoms by up to 0.08 Å, which is averaged out in the structure that is given."]}, "run_times": {"this_property": ["r²SCAN single point (16 atoms, 243 k-points, spin-polarised): 44 s on 8 vCPUs (Intel Xeon).", "NumPy and SciPy, dipolar sum over the spin density: 4 s on 8 vCPUs (Intel Xeon).", "r²SCAN single point with force-theorem magnetic anisotropy, continued from the converged state (16 atoms, 243 k-points, 1,944-point k-mesh for the non-self-consistent bands, spin-polarised): 14 min on 8 vCPUs (Intel Xeon).", "Together these used 2.0 vCPU-hours."]}}